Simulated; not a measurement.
{"formula": "Ta2Nb3W2", "space_group": "C2/m", "property": "plasma frequency and Fermi velocity", "method": {"name": "r²SCAN", "program": "The DFT code and BoltzTraP2 26.3.1", "known_error": "In our tests on 28 metals, its plasma frequencies missed the measured ones by 13% in the median and were mostly too high, most of all in the magnets Fe and FeSn, at 1.7 and 2.6 times the measured."}, "notes": ["BoltzTraP2 interpolated the bands from 10256 irreducible k-points. The sums over the Fermi surface are at 300 K, without spin–orbit coupling. The plasma frequency is Drude's, unscreened. All electrons are taken to have one mean free path λ, which isn't calculated. Correlations that make electrons heavier are left out."], "values": {"plasma_frequency_eV": 6.23, "rms_fermi_velocity_1e5_m_per_s": 5.09, "resistivity_times_mean_free_path_1e-16_ohm_m2": 7.01, "lowest_plasma_frequency_eV": 5.97, "highest_plasma_frequency_eV": 6.61, "resistivity_times_mean_free_path_along_best_axis_1e-16_ohm_m2": 6.33, "resistivity_times_mean_free_path_along_worst_axis_1e-16_ohm_m2": 7.45}, "structure": {"cell": {"a": 9.808, "b": 4.579, "c": 5.429, "beta": 95.99}, "sites": [["Ta", "4i", 0.4246, 0, 0.712], ["Nb", "2a", 0, 0, 0], ["Nb", "4i", 0.2838, 0, 0.1541], ["W", "4i", 0.1389, 0, 0.572]], "relaxed_in": "r²SCAN", "starting_structure": "a calculated one from the Alexandria database"}, "ground_state": {"method": "r²SCAN", "program": "dft", "energy_above_hull_meV_per_atom": 24, "magnetic_order": "none"}, "notes_on_the_results": {"notes": ["The plasma frequency is 6.61 eV along c, 6.08 normal to the bc plane and 5.97 along b, with a root mean square of 6.23. On their own k-mesh, these sums have 0.99 states per eV and atom at the Fermi level.", "The resistivity times λ is 6.33 × 10⁻¹⁶ Ω m² at 9° from c, 7.36 at 9° from the normal to the bc plane and 7.45 along b, with a harmonic mean of 7.01."]}, "run_times": {"this_property": ["r²SCAN single point with band energies, 16 runs (7 atoms, 384 k-points): from 11 s (bands at 1,212 k-points) to 23 s (bands at 1,710 k-points) on 16 vCPUs (AMD EPYC), summing to 4.5 min.", "BoltzTraP2, band interpolation and Boltzmann transport, 3 runs (7 atoms, 8 bands): from 7 s (182 irreducible k-points) to 17 s (1,318 irreducible k-points) on 4 vCPUs (AMD EPYC), summing to 33 s.", "BoltzTraP2, band interpolation and Boltzmann transport, 2 runs (7 atoms, 8 bands): 42 s (3,635 irreducible k-points) and 5.1 min (10,256 irreducible k-points) on 32 vCPUs (AMD EPYC).", "Together these used 4.3 vCPU-hours."]}}